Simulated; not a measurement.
{"formula": "Ge", "space_group": "Fd-3m", "property": "Seebeck coefficient against doping and temperature", "of": {"carriers": "holes"}, "method": {"name": "Boltzmann equation at a constant relaxation time, on r²SCAN's bands with spin–orbit coupling", "program": "The DFT code and BoltzTraP2 26.3.1", "known_error": "In our only tests with gaps over 1 eV in r²SCAN, on three oxides and TiCoSb, whose gaps reach 2.2 eV, it fell short of all 14 measured coefficients, typically by a third. Our checks add no k-points between the lines that a note describes, so a value can occasionally be off by several times what they show, above all where many bands cross near an edge, as in a supercell."}, "notes": ["Each mass is that of one parabolic band with as many holes and the same conductivity or Seebeck coefficient. Those are of the holes alone, and count the undoped crystal's own among them.", "While one sign of carrier conducts, the coefficient depends on how the relaxation time changes with energy, and not on its length. The second set of values has scattering in proportion to the density of states, which in doped crystals missed measurements by more, nearly always falling short, and sometimes had the wrong sign.", "Doping only moves the Fermi level in the static crystal's bands, which is crude at 10²¹ per cm³. Phonon drag and polarons are left out, and whether the crystal can be so doped or so heated isn't calculated."], "caution": "Some of these results are doubtful; see the notes after them.", "structure": {"origin_choice": 2, "cell": {"a": 15.249}, "sites": [["Ge", "8a", 0.125, 0.125, 0.125], ["Ge", "32e", 0.2169, 0.2169, 0.2169], ["Ge", "96g", 0.0674, 0.0674, 0.3704]], "relaxed_in": "r²SCAN", "starting_structure": "a calculated one from the Materials Project"}, "values": {"net_doping_per_cm3": [1e+18, 1e+19, 1e+20, 1e+21], "seebeck_coefficient_microvolt_per_K": {"300 K": [551, 355, 175, 76], "600 K": [680, 483, 291, 130], "900 K": [443, 548, 356, 175]}, "seebeck_coefficient_with_scattering_by_density_of_states_microvolt_per_K": {"300 K": [481, 284, 98, -20], "600 K": [588, 391, 197, 34], "900 K": [-338, 428, 265, 89]}, "conductivity_over_relaxation_time_1e18_per_ohm_m_s": {"300 K": [0.053, 0.53, 4.6, 24], "600 K": [0.028, 0.28, 2.7, 18], "900 K": [0.024, 0.19, 1.8, 15]}, "undoped_seebeck_coefficient_microvolt_per_K": {"600 K": -618, "900 K": -485}, "undoped_seebeck_coefficient_with_scattering_by_density_of_states_microvolt_per_K": {"600 K": -891, "900 K": -609}, "undoped_conductivity_over_relaxation_time_1e18_per_ohm_m_s": {"600 K": 0.00047, "900 K": 0.028}, "undoped_carriers_of_each_sign_per_cm3": {"600 K": 2900000000000000.0, "900 K": 1.9e+17}, "fermi_level_below_the_valence_band_top_eV": {"300 K": [-0.1, -0.04, 0.03, 0.13], "600 K": [-0.29, -0.17, -0.05, 0.1], "900 K": [-0.5, -0.33, -0.15, 0.05]}, "conductivity_mass_in_electron_masses": {"300 K": [0.53, 0.54, 0.61, 1.2], "600 K": [0.99, 1.0, 1.1, 1.5], "900 K": [1.5, 1.5, 1.6, 1.9]}, "seebeck_mass_in_electron_masses": {"300 K": [1.6, 1.6, 1.7, 2.6], "600 K": [2.1, 2.1, 2.2, 2.5], "900 K": [2.4, 2.4, 2.5, 2.6]}, "highest_power_factor_over_relaxation_time_1e10_W_per_m_K2_s": {"300 K": 14, "600 K": 33, "900 K": 45}, "doping_at_that_power_factor_per_cm3": {"300 K": 2e+20, "600 K": 6e+20, "900 K": 1e+21}, "seebeck_coefficient_at_that_power_factor_microvolt_per_K": {"300 K": 146, "600 K": 163, "900 K": 175}, "gap_of_these_bands_eV": 1.06}, "ground_state": {"method": "r²SCAN", "program": "dft", "energy_above_hull_meV_per_atom": 45, "magnetic_order": "none"}, "notes_on_the_results": {"notes": ["The undoped crystal's own electrons and holes change the coefficient by 10 μV/K or more up to 10¹⁸ per cm³ at 900 K, and the second set's often at heavier doping and lower temperature too. Those values hang on the gap, and on giving electrons and holes the same relaxation time. r²SCAN usually makes a gap too narrow. In the DFT code and without spin–orbit coupling, HSE06 gives these bands a gap of 1.43 eV.", "The bands have a gap of 1.06 eV, against a gap of 1.06 eV without spin–orbit coupling.", "Within 0.3 eV of their top, the valence bands have maxima at L (4 valleys), at Γ (one valley, 0.09 eV lower), at a point near k = (0.37, 0.37, 0.21) (12 valleys, 0.13 eV lower), at Γ (one valley, shared by 2 bands, 0.14 eV lower) and further off at other points. Here k is in the reciprocal axes of the conventional cell. Valleys with a barrier of under 15 meV between them count as one. Where two bands cross, the interpolation can make the crossing look like a valley.", "The sums count the calculated bands' states within 1.2 eV of the band edges, with BoltzTraP2's limit on the Fermi function's argument (fd._FD_XMAX) set to 60. For the second set, our script finds the mean squared velocity at each energy in bins of 0.005 meV, on up to eight randomly shifted k-meshes.", "BoltzTraP2 interpolated the bands from 142 k-points that symmetry leaves distinct, and misses further points near the edges by about 2 meV. The crystal's lattice planes lie up to 8.8 Å apart, so each k-point near a band edge was put on a line of 16 across the zone, at right angles to those planes. As a check, the sums were repeated with lines of half as many, with other random shifts. That changes the given tables of Seebeck coefficients and conductivities by 1% or less, with a coefficient's size taken as at least 86 μV/K and at most 500.", "The undoped values hang on the gap, and the coefficient above all on the assumption that electrons and holes have the same relaxation time. At 600 K they hold only for a perfect crystal, since a real one's defects can outnumber so few carriers. At 300 K so few carriers cross the gap that they aren't given.", "The highest power factor is sought among the dopings of 10¹⁷ to 10²¹ per cm³ that give the coefficient the carriers' own sign, and leave the Fermi level within 0.5 eV of the gap. At 900 K it is still rising at one of those limits.", "The remaining notes are on the crystal's structure and ground state.", "Another structure of this formula, a measured one (COD 9011999) in space group Fd-3m too but with its atoms arranged differently, lies 44 meV per atom below the crystal.", "At its size, the gap in r²SCAN is typically 20 to 40% too narrow, by our tests, and can be under half the real one."]}, "run_times": {"this_property": ["r²SCAN+SOC single point with band energies, 5 runs (34 atoms, 16 k-points): from 36 s (bands at 8 k-points) to 3.4 min (bands at 46 k-points) on 16 vCPUs, summing to 11 min.", "BoltzTraP2, band interpolation and Boltzmann transport, 2 runs (34 atoms, 22 bands): 8 s (142 irreducible k-points) and 13 s (134 irreducible k-points) on 4 vCPUs (AMD EPYC).", "BoltzTraP2, band interpolation and search for valleys (34 atoms, 22 bands, 57 irreducible k-points): 3 s on 4 vCPUs (Intel Xeon).", "Together these used 3.0 vCPU-hours."]}}